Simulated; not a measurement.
{"formula": "Sc5GaAl4", "space_group": "P4/mmm", "property": "optical response and colour of a metal", "method": {"name": "r²SCAN", "program": "dft", "known_error": "In our tests on 21 metals, its reflectance near 633 nm missed the measured one by 4 percentage points in the median, but by 19 to 28 in copper, TiN and AuAl₂, and in an earlier test by 38 in VN."}, "notes": ["The spectrum is that of independent particles, without local fields or spin–orbit coupling. The free electrons' damping isn't calculated, but taken as 0.1 eV. The transitions between bands are smeared by 0.1 eV, and their lifetimes, which would smooth peaks and dips, are left out.", "A reflectance is a flat surface's at normal incidence, and the colour is that of its mirror reflection in daylight. They and ε are means over polarisations. The film is free-standing and has that mean ε, and the sunlight is AM1.5G. The sphere is far smaller than the wavelength, and a value for a range is a mean over photon energy.", "The lowest plasmon is taken as the first energy at which ε₁ rises through zero with an ε₂ under 2, or under 5 if that zero is sharp. The strongest peak of energy loss can lie far higher. Over 8 eV ε₁ often grazes zero, so the plasmon can be many eV wide, and another zero could have counted. Its energy hasn't been tested against measurement."], "values": {"unscreened_plasma_energy_of_free_electrons_eV": 3.45, "least_unscreened_plasma_energy_over_polarisations_eV": 3.09, "polarisation_of_plasmon_and_onset": "across c", "lowest_plasmon_eV": 14.49, "interband_onset_eV": null, "reflectance_percent": {"450 nm": 56, "550 nm": 60, "633 nm": 61, "650 nm": 61}, "permittivity_at_633_nm": {"ε1": -1.1, "ε2": 31}, "interband_ε2": {"0.5 eV": 9.9, "0.75 eV": 16, "1 eV": 18, "1.25 eV": 26, "1.5 eV": 38, "2 eV": 30, "3 eV": 14, "5 eV": 5.9}, "plasmonic_quality_−ε1/ε2_at_633_nm": 0.04, "colour_CIELAB": {"L*": 82, "a*": -1, "b*": 4, "C*": 4}, "sunlight_absorbed_by_an_opaque_piece_percent": 43, "daylight_through_a_10_nm_film_percent": 17, "width_of_hyperbolic_range_eV": 0.0, "absorption_of_a_small_sphere_in_water_um2_per_um3": {"400 to 700 nm": 14, "700 to 1350 nm": 3.0}, "mean_interband_ε2_from_800_to_2500_nm": 22}, "structure": {"cell": {"a": 3.362, "c": 16.851}, "sites": [["Sc", "1a", 0, 0, 0], ["Sc", "2g", 0, 0, 0.2005], ["Sc", "2g", 0, 0, 0.4024], ["Ga", "1d", 0.5, 0.5, 0.5], ["Al", "2h", 0.5, 0.5, 0.1003], ["Al", "2h", 0.5, 0.5, 0.3006]], "relaxed_in": "r²SCAN", "starting_structure": "a calculated one from the Alexandria database"}, "ground_state": {"method": "r²SCAN", "program": "dft", "energy_above_hull_meV_per_atom": 26, "magnetic_order": "none"}, "notes_on_the_results": {"notes": ["The free electrons' plasma energy is 3.45 eV (3.6 across c and 3.1 along c). The plasmon is given for light polarised across c, where the crystal conducts best. That polarisation's ε₁ first rises through zero at 0.62 eV, but with an ε₂ of 17 that is too damped to count as a plasmon. The lowest zero that is sharp, or has little loss, is the plasmon at 14.49 eV.", "Up to 8 eV, the mean ε₂ of the transitions between bands has local peaks of 39 at 1.6 eV and 12 at 6.2 eV. For light polarised across c, the ε₂ of the transitions between bands is already over 1 at 0.3 eV, the lowest energy that is looked at, so no onset is given. A clear window, in which it stays under 1 just above the plasmon, is looked for only where the plasmon lies under 5 eV.", "Between 0.5 and 5 eV, a small sphere of it in water absorbs with its most prominent peak at 4.79 eV, where its cross-section for each volume is 78 μm² per μm³ and ε is −1.5 + 5.8i for the polarisation that absorbs most. The sphere's plasmon needs ε₁ near −3.5 and a small ε₂.", "From 5.12 eV to 5.44 eV, ε₁ is negative for one polarisation and positive for another, and that is the widest of several such stretches. But to count as hyperbolic it has to be larger in size than ε₂ in both, and no such range is 0.05 eV wide. Within that stretch it comes nearest at 5.20 eV, where ε is −0.21 + 6.3i across c and 0.14 + 6.5i along c."]}, "run_times": {"this_property": ["r²SCAN single point with independent-particle optics (10 atoms, 324 k-points, 162-point k-mesh for the optics, 124 bands, k·p interpolation between the k-points): 60 s on 4 vCPUs (AMD EPYC)."]}}